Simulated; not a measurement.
{"property": "formation energy and charge levels of a defect in a 2D semiconductor or insulator", "host": "monolayer InSe (GaSe type)", "formula": "InSe", "defect": "Cu on a site of Se", "symbol": "Cu_Se", "series": ["Atoms on a site of Se, in monolayer InSe, with what is put in changing", "Monolayers with Cu on the site of an anion, with the host changing"], "method": "Plane-wave PAW DFT in our DFT code, on a free-standing monolayer that repeats only in its plane, with no symmetry and no vibrations. r²SCAN+rVV10 made 58 rough relaxations in a cell of 36 sites at one k-point, from different sites, remade bonds, random moves and net spins, and from the lowest neutral shapes among 120 relaxations in a learned potential. The search had no starts from the learned potential PET-MAD. In 3,051 other cases its starts gave a neutral form over 0.1 eV (4% of a typical gap) below the other first starts' in 1.0%, and such a form of another defect in 2.4%. That test covered only neutral states. r²SCAN+rVV10 relaxed the lowest few at each charge in the main cell of 144 sites at Γ, and HSE06, which has no dispersion here, relaxed the lowest few of those, and each charge's shape at the next. r²SCAN+rVV10 also tried HSE06's lowest. rev-vdW-DF2 relaxed only r²SCAN+rVV10's lowest, or failing that HSE06's. Each of these three functionals has its own lattice, which is held. Forces were brought under 0.025 eV/Å. The charges from −2 to +2 were tried. The screened hybrid is a single point on HSE06's structure. It is r²SCAN with a share of exact exchange that follows the sheet's calculated screening, from 14% at short range to 100% at long range. Spin–orbit coupling is only in the values that name it, which are single points with any moment along the normal. Each listed charge's lowest state in the main cell was tested by our DFT code's search for lower electronic states. A charged cell is corrected to a lone defect by our own form of the dielectric-slab correction (after Komsa and others, Phys. Rev. X 4, 031044), with r²SCAN+rVV10's static polarisabilities and the far atoms' potentials.", "lab_check_and_known_error": "This kind missed its lab check for levels, sites and ionisation energies, and passed it for the type of doping. The levels were measured by tunnelling in Mo and W dichalcogenides on substrates, while these sheets are free, and are themselves uncertain by 0.1 to 0.35 eV. With spin–orbit shifts added, HSE06's one-electron levels missed 21 measured depths by 0.30 eV on average (14% of the gap, against a mark of 10%), mostly by being shallower, and ordered 87% of clearly different pairs rightly. Its charge transition levels missed 12 by 0.29 eV (15%), the screened hybrid's by 0.27 (14%), and both ordered only 55% rightly. HSE06 had the measured type of doping in 24 of 26 cases, and the site, shape or spin in 10 of 14, some of them measured on thicker crystals, and two hosts' ionisation energies missed by 3% on average. Before doubtful measurements were set aside those were 25 of 29, 10 of 15 and, for three hosts, 6%. No formation energy was checked against a measurement. In r²SCAN+rVV10, and mostly in Mo and W dichalcogenides, a cell about twice as large moved formation energies and levels by 0.02 eV on average (under 1% of the mean energy or gap), though a shallow carrier's can move by 0.2. In that functional VASP repeated 49 formation energies to 0.02 eV on average (0.7% of their mean size), and 99 levels to under 0.01 eV (0.3% of the gap). In 59 cases from across this kind, a search with three times the starts found an HSE06 state that was over 0.1 eV lower (4% of a typical gap) at 10 of 195 charges, by up to 0.85 eV, though at none in a Mo or W dichalcogenide.", "definitions": "A defect counts as named while its guests stay near their sites and no other atom leaves its own by most of a bond. Other defects of the same atoms, such as swaps, weren't searched in full. Charge transition levels are thermodynamic, between the lowest shapes and spins found at each charge, and include the weakly screened energy of charging a sheet in vacuum. Of the band gaps, only the screened hybrid's and G₀W₀'s have that energy too, so a level just beyond another method's edge (a negative depth) can be inside a free sheet's gap. The screened hybrid's depths can be a few tenths of an eV too large, as its gap is mostly wider than G₀W₀'s and lacks spin–orbit coupling. A substrate or a dielectric would narrow the gap, and make donors and acceptors shallower. A carrier spreads over the cell if its mean weight on the outer half of the atoms is over 60% of that on all. A charge that is only such a carrier isn't counted, and a method that doesn't hold a charge has no value for its levels. A defect that is positive at mid-gap acts as a donor, and one that is negative as an acceptor, while a neutral one may still be a deep trap. There two charges are given where a level lies within 0.1 eV, and a neutral defect's spread carrier counts as given up. The screening length is 2π times the in-plane polarisability. One-electron levels are Kohn–Sham eigenvalues above that method's valence band, aligned by the far atoms with no charge correction. They're among the ten bands on either side of the last filled one, less those that spread over the cell. Without spin or spin–orbit coupling each holds two electrons. HSE06's solid reservoirs have r²SCAN+rVV10's cells, which are scaled to its own minimum unless they hold layers, chains or molecules. In a limit that is rich in one of the host's elements, the monolayer sets the other's, and no further compound is considered. A method in which the monolayer is unstable against its elements has no such limits. Heights count from the bent sheet, and nearest atoms are in Å from the defect's middle, with z along the normal. Moments are Hirshfeld's. A small v is a vacancy.", "notes": ["In HSE06 and r²SCAN+rVV10 neutral Cu_Se is metastable, since the same atoms are lower as another defect, which is described at the end. No barrier between them was calculated, and no other neutral value is of that form.", "At the charge +2, r²SCAN+rVV10 didn't hold a further hole at the defect.", "In r²SCAN+rVV10 the level to the charge -2 lies well inside the conduction band, and isn't listed."], "host_values": {"lattice_constants_Å": {"HSE06": [4.039], "r²SCAN+rVV10": [4.007], "rev-vdW-DF2": [4.049]}, "bonds_in_HSE06_Å": {"In–Se": [2.65], "In–In": [2.8]}, "band_gap_eV": {"HSE06": 2.27, "screened hybrid": 3.18, "r²SCAN+rVV10": 2.07, "rev-vdW-DF2": 1.46, "r²SCAN+rVV10 with spin–orbit coupling": 2.05, "G₀W₀ from r²SCAN, on HSE06's structure": 3.02}, "valence_band_from_the_vacuum_eV": {"HSE06": -6.43, "screened hybrid": -6.95, "r²SCAN+rVV10": -6.27, "rev-vdW-DF2": -6.16, "r²SCAN+rVV10 with spin–orbit coupling": -6.24}, "static_screening_length_in_r²SCAN+rVV10_Å": 40.1, "carriers_trapped_by_the_perfect_sheet": {"about": "In the same cells and methods, the sheet with no defect was searched for a pair of holes or of electrons that traps itself, from joined atoms and broken bonds, and in HSE06 for a single carrier, from a few distortions. A positive depth means that they are lower trapped than in the band, and a negative one that the state is metastable. No barrier to trapping was calculated, and none of this was checked against a measurement.", "states": [{"carriers": "a hole", "structure_in_HSE06": "No bond is made or broken. The largest moment is 0.09 μB, on Se.", "transition": "(+1/0)", "above_the_valence_band_eV": {"HSE06": -0.24, "screened hybrid": 0.2}}, {"carriers": "two holes", "structure_in_HSE06": "One In lies 1.09 Å outwards from a site of In, with 3 Se at 2.52 Å. One In lies 1.09 Å outwards from a site of In, with 3 Se at 2.52 Å. Those two sites are 2.80 Å apart, one above the other.", "transition": "(+2/0)", "above_the_valence_band_eV": {"HSE06": -0.41, "screened hybrid": -0.05, "r²SCAN+rVV10": -0.74}}]}, "formation_energy_eV_per_formula_unit": {"HSE06": -1.29, "r²SCAN+rVV10": -1.2, "rev-vdW-DF2": -0.89}}, "formation_energy_when_neutral_eV": {"caution": "Some of these results are doubtful; see the notes after them.", "from fcc Cu and solid Se (P3_121)": {"HSE06": 3.64, "r²SCAN+rVV10": 3.92, "rev-vdW-DF2": 3.31}, "on the two limits": "They are lower bounds, since a guest's own compounds with the host's elements may form first, which can raise them by several eV.", "In-rich, with Cu from fcc Cu": {"HSE06": 2.35, "r²SCAN+rVV10": 2.72, "rev-vdW-DF2": 2.42}, "Se-rich, with Cu from fcc Cu": {"HSE06": 3.64, "r²SCAN+rVV10": 3.92, "rev-vdW-DF2": 3.31}, "notes_on_the_results": {"caution": ["At the charge 0 the same atoms were 0.3 eV lower as another defect, in HSE06, which isn't counted."]}}, "charge_with_the_Fermi_level_at_mid_gap": {"HSE06": "+1 or 0", "screened hybrid": "+1 or 0", "r²SCAN+rVV10": "+1 or 0", "rev-vdW-DF2": "+1 or 0"}, "charges_stable_within_the_gap": {"HSE06": [1, 0, -1], "screened hybrid": [1, 0, -1]}, "charge_transition_levels": [{"transition": "(+1/0)", "caution": "Some of these results are doubtful; see the notes after them.", "from_the_vacuum_eV": {"HSE06": -5.28, "screened hybrid": -5.43, "r²SCAN+rVV10": -5.33, "rev-vdW-DF2": -5.33, "r²SCAN+rVV10 with spin–orbit coupling": -5.33}, "above_the_valence_band_eV": {"HSE06": 1.16, "screened hybrid": 1.52, "r²SCAN+rVV10": 0.94, "rev-vdW-DF2": 0.82, "r²SCAN+rVV10 with spin–orbit coupling": 0.91}, "below_the_conduction_band_eV": {"HSE06": 1.11, "screened hybrid": 1.66, "r²SCAN+rVV10": 1.13, "rev-vdW-DF2": 0.64, "r²SCAN+rVV10 with spin–orbit coupling": 1.14}, "notes_on_the_results": {"caution": ["At the charge +1 the same atoms were 0.8 eV lower as another defect, in r²SCAN+rVV10's rough search, which isn't counted. At the charge 0 the same atoms were 0.3 eV lower as another defect, in HSE06, which isn't counted."]}}, {"transition": "(0/-1)", "caution": "Some of these results are doubtful; see the notes after them.", "from_the_vacuum_eV": {"HSE06": -4.51, "screened hybrid": -4.58, "r²SCAN+rVV10": -4.51, "rev-vdW-DF2": -4.65, "r²SCAN+rVV10 with spin–orbit coupling": -4.51}, "above_the_valence_band_eV": {"HSE06": 1.92, "screened hybrid": 2.36, "r²SCAN+rVV10": 1.76, "rev-vdW-DF2": 1.51, "r²SCAN+rVV10 with spin–orbit coupling": 1.73}, "below_the_conduction_band_eV": {"HSE06": 0.35, "screened hybrid": 0.81, "r²SCAN+rVV10": 0.31, "rev-vdW-DF2": -0.05, "r²SCAN+rVV10 with spin–orbit coupling": 0.32}, "notes_on_the_results": {"caution": ["At the charge 0 the same atoms were 0.3 eV lower as another defect, in HSE06, which isn't counted."]}}], "agreement_of_the_methods": "HSE06, r²SCAN+rVV10 and rev-vdW-DF2 agree on the sign of the formation energy from the elements, and span 0.61 eV, or 16% of the largest. HSE06, screened hybrid, r²SCAN+rVV10 and rev-vdW-DF2 agree on its charge at mid-gap, though a level lies close to there. From the vacuum, the 4 functionals' (+1/0) levels span 0.15 eV, or 7% of HSE06's gap. From the vacuum, the 4 functionals' (0/-1) levels span 0.14 eV, or 6% of HSE06's gap.", "states": [{"charge": 1, "method": "HSE06", "net_spin_μB": 0, "structure": "One Cu lies on a site of Se, with 3 In at 2.71 (×2) and 2.73 Å.", "Bader_charges_e": ["Cu -0.13"], "one_electron_levels_in_the_gap_eV": {"HSE06": ["1.83 (×2): empty, 50% on In, 31% on Se, 20% on Cu"], "r²SCAN+rVV10 with spin–orbit coupling": ["1.44 (×4): empty"]}, "charge_correction_eV": 0.69, "nearest_atoms": ["Cu 0.00 0.00 2.57", "In -0.01 -2.35 1.20", "In -2.04 1.16 1.20", "In 2.04 1.17 1.18", "Se 1.97 3.41 2.57", "Se 3.94 0.00 2.57", "Se -1.99 3.41 2.58", "Se 1.96 -3.43 2.58", "Se -3.96 0.00 2.58", "Se -1.98 -3.43 2.58"]}, {"charge": 0, "method": "HSE06", "net_spin_μB": 1, "structure": "One Cu lies 0.13 Å sideways from a site of Se, with 3 In at 2.58 and 2.62 (×2) Å.", "largest_moments_μB": ["In 0.22", "Cu 0.19", "In 0.08", "In 0.08", "In 0.05"], "Bader_charges_e": ["Cu -0.17"], "one_electron_levels_in_the_gap_eV": {"HSE06": ["0.01: up, filled, 67% on Se, 33% on In", "1.12: up, filled, 48% on In, 31% on Se, 21% on Cu", "2.14: up, empty, 49% on In, 33% on Se, 19% on Cu", "0.01: down, filled, 67% on Se, 33% on In", "0.07: down, filled, 57% on Se, 36% on In, 7% on Cu", "1.91: down, empty, 50% on In, 30% on Se, 20% on Cu", "2.24: down, empty, 49% on In, 33% on Se, 18% on Cu"], "r²SCAN+rVV10 with spin–orbit coupling": ["0.01 (×2): filled", "0.04: filled", "1.05: filled", "1.56: empty", "1.79: empty", "1.88: empty"]}, "nearest_atoms": ["Cu 0.00 0.00 2.62", "In -0.34 -2.26 1.33", "In -2.12 0.83 1.33", "In 1.98 1.14 1.43", "Se -2.05 3.23 2.58", "Se 1.78 -3.40 2.59", "Se 1.99 3.49 2.66", "Se 4.02 -0.03 2.67", "Se -2.20 -3.58 2.66", "Se -4.20 -0.12 2.66"]}, {"charge": -1, "method": "HSE06", "net_spin_μB": 0, "structure": "One Cu lies 0.11 Å sideways from a site of Se, with 3 In at 2.47 and 2.57 (×2) Å. Of the host's atoms, these have drawn together: In–In from 4.04 to 3.25 Å.", "Bader_charges_e": ["Cu -0.17"], "one_electron_levels_in_the_gap_eV": {"HSE06": ["0.12: filled, 66% on Se, 34% on In", "0.24: filled, 55% on Se, 38% on In, 8% on Cu", "1.30: filled, 49% on In, 31% on Se, 20% on Cu"], "r²SCAN+rVV10 with spin–orbit coupling": ["0.03 (×2): filled", "0.11 (×2): filled", "0.23 (×2): filled", "1.27 (×2): filled"]}, "charge_correction_eV": 0.66, "nearest_atoms": ["Cu 0.00 0.00 2.71", "In 1.98 1.14 1.78", "In -0.50 -2.17 1.42", "In -2.12 0.64 1.42", "Se -2.01 3.15 2.61", "Se 1.73 -3.33 2.61"]}], "the_same_neutral_atoms_as_another_defect": {"lower_by_eV": {"HSE06": 0.28, "r²SCAN+rVV10": 0.43}, "method": "HSE06", "net_spin_μB": 1, "structure": "One Cu lies 2.55 Å inwards from a site of Se, with 1 Se at 2.55 Å and 6 In at 2.58 (×2), 2.61, 2.88, 2.90 and 3.09 Å."}, "run_times": ["r²SCAN+rVV10 single point in our DFT code (36 atoms): 12 s on 4 vCPUs (AMD EPYC).", "r²SCAN+rVV10 rough relaxations of the search, up to eight in turn, in our DFT code, 15 runs (36 atoms): 35 to 1,343 s each on 4 vCPUs (AMD EPYC 9755).", "relaxations with a learned potential, and not DFT (36 atoms): 8 s on one shared H100.", "r²SCAN+rVV10 single point in our DFT code, 5 runs (144 atoms): 79 to 284 s each on 16 vCPUs (AMD EPYC, AMD EPYC 9755, Intel Xeon 6975P-C).", "r²SCAN+rVV10 relaxation in our DFT code, 8 runs (144 atoms): 312 to 820 s each on 16 vCPUs (AMD EPYC 9755, Intel Xeon 6975P-C).", "HSE06 single point in our DFT code (144 atoms): 15 s on one H200.", "HSE06 relaxation in our DFT code, 8 runs (144 atoms): 16 to 36 s each on one H100.", "r²SCAN+rVV10 search for a lower electronic state in our DFT code, 3 runs (144 atoms): 643 to 822 s each on 16 vCPUs (AMD EPYC 9755).", "HSE06 search for a lower electronic state in our DFT code, 4 runs (144 atoms): 58 to 72 s each on one H100.", "screened hybrid single point in our DFT code (144 atoms): 53 s on one H200.", "screened hybrid single point with a search for a lower electronic state in our DFT code, 3 runs (144 atoms): 86 to 180 s each on one H100.", "rev-vdW-DF2 single point in our DFT code (144 atoms): 48 s on 16 vCPUs (AMD EPYC).", "rev-vdW-DF2 relaxation with a search for a lower electronic state in our DFT code, 3 runs (144 atoms): 212 to 619 s each on 16 vCPUs (AMD EPYC 9755).", "r²SCAN+rVV10 spin–orbit single point in our DFT code (144 atoms): 18 s on one H200.", "r²SCAN+rVV10 spin–orbit single point with a search for a lower electronic state in our DFT code, 3 runs (144 atoms): 32 to 55 s each on one H100.", "r²SCAN+rVV10 search for a lower electronic state in our DFT code, in which at least one calculation stopped for want of memory (144 atoms): 501 s on 16 vCPUs (AMD EPYC 9755).", "r²SCAN+rVV10 search for a lower electronic state in our DFT code (144 atoms): 27 s on one H100."]}